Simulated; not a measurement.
{"formula": "Rh2Pd3Pt2", "space_group": "P-1", "property": "a calculation that gave no result", "of": {"calculation": "the spins' linear response", "settings": {"transition": "Curie", "functional": "r2SCAN"}}, "method": {"name": "the spins' linear response, for the crystal as relaxed in r²SCAN", "program": "dft"}, "notes": ["The remaining notes are on the crystal's structure and ground state.", "The magnetic orders were compared without spin–orbit coupling, which is strong on Rh, and can change which is lowest.", "r²SCAN can give a metal moments that are too large, or that the real one lacks, and can choose the wrong order."], "structure": {"cell": {"a": 4.77, "b": 4.771, "c": 4.784, "alpha": 99.76, "beta": 99.43, "gamma": 99.68}, "sites": [["Rh", "2i", 0.1399, 0.2837, 0.5656], ["Pd", "1a", 0, 0, 0], ["Pd", "2i", 0.2862, 0.5708, 0.1444], ["Pt", "2i", 0.4244, 0.8554, 0.7109]], "relaxed_in": "r²SCAN", "starting_structure": "a calculated one from the Alexandria database"}, "ground_state": {"method": "r²SCAN", "program": "dft", "energy_above_hull_meV_per_atom": 40, "magnetic_order": "ferromagnetic"}, "notes_on_the_results": {"notes": ["The calculation in r²SCAN gave no ordering temperature. The response didn't end in the time that it was given, so there are no values."]}, "run_times": {"this_calculation": ["r²SCAN single point (7 atoms, 168 k-points, spin-polarised, light settings): 29 s on 4 vCPUs (Intel Xeon).", "r²SCAN single point with exchange couplings, unfinished (7 atoms, 1,024 k-points, spin-polarised): 5.0 h on 16 vCPUs (Intel Xeon).", "Together these used 80 vCPU-hours."]}}